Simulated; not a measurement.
{"formula": "Zr4Ti", "space_group": "Ibam", "property": "optical response and colour of a metal", "method": {"name": "r²SCAN", "program": "dft", "known_error": "In our tests on 21 metals, its reflectance near 633 nm missed the measured one by 4 percentage points in the median, but by 19 to 28 in copper, TiN and AuAl₂, and in an earlier test by 38 in VN."}, "notes": ["The spectrum is that of independent particles, without local fields or spin–orbit coupling. The free electrons' damping isn't calculated, but taken as 0.1 eV. The transitions between bands are smeared by 0.1 eV, and their lifetimes, which would smooth peaks and dips, are left out.", "A reflectance is a flat surface's at normal incidence, and the colour is that of its mirror reflection in daylight. They and ε are means over polarisations. The film is free-standing and has that mean ε, and the sunlight is AM1.5G. The sphere is far smaller than the wavelength, and a value for a range is a mean over photon energy.", "The lowest plasmon is taken as the first energy at which ε₁ rises through zero with an ε₂ under 2, or under 5 if that zero is sharp. The strongest peak of energy loss can lie far higher. Over 8 eV ε₁ often grazes zero, so the plasmon can be many eV wide, and another zero could have counted. Its energy hasn't been tested against measurement."], "structure": {"cell": {"a": 5.671, "b": 13.746, "c": 5.682}, "sites": [["Zr", "8j", 0.118, 0.4049, 0], ["Zr", "8j", 0.1306, 0.1848, 0], ["Ti", "4a", 0, 0, 0.25]], "relaxed_in": "r²SCAN", "starting_structure": "a calculated one from the Alexandria database"}, "values": {"unscreened_plasma_energy_of_free_electrons_eV": 2.45, "least_unscreened_plasma_energy_over_polarisations_eV": 2.4, "polarisation_of_plasmon_and_onset": "none, as they are those of the mean ε", "lowest_plasmon_eV": 16.41, "interband_onset_eV": null, "reflectance_percent": {"450 nm": 57, "550 nm": 58, "633 nm": 57, "650 nm": 58}, "permittivity_at_633_nm": {"ε1": -0.41, "ε2": 24}, "interband_ε2": {"0.5 eV": 91, "0.75 eV": 62, "1 eV": 54, "1.25 eV": 38, "1.5 eV": 32, "2 eV": 24, "3 eV": 19, "5 eV": 8.8}, "plasmonic_quality_−ε1/ε2_at_633_nm": 0.02, "colour_CIELAB": {"L*": 81, "a*": -1, "b*": 0, "C*": 1}, "sunlight_absorbed_by_an_opaque_piece_percent": 38, "daylight_through_a_10_nm_film_percent": 17, "width_of_hyperbolic_range_eV": 0.0, "absorption_of_a_small_sphere_in_water_um2_per_um3": {"400 to 700 nm": 12, "700 to 1350 nm": 4.0}, "mean_interband_ε2_from_800_to_2500_nm": 53}, "ground_state": {"method": "r²SCAN", "program": "dft", "energy_above_hull_meV_per_atom": 78, "magnetic_order": "none"}, "notes_on_the_results": {"notes": ["The free electrons' plasma energy is 2.45 eV (2.5 along a, 2.4 along b and 2.4 along c). The mean ε₁ first rises through zero at 0.72 eV, but with an ε₂ of 65 that is too damped to count as a plasmon. The lowest zero that is sharp, or has little loss, is the plasmon at 16.41 eV.", "The mean ε₂ of the transitions between bands is already over 1 at 0.3 eV, the lowest energy that is looked at, so no onset is given. A clear window, in which it stays under 1 just above the plasmon, is looked for only where the plasmon lies under 5 eV.", "At 633 nm, by axis, ε is −3.1 + 24i along a, −1.5 + 25i along b and 3.4 + 23i along c. Depending on the polarisation, it reflects 59% along a, 58% along b and 54% along c, a contrast of 5 points.", "The absorption of a small sphere of it in water has no strong, clear peak between 0.5 and 5 eV, but rises to 59 μm² per μm³ by 5 eV. The sphere's plasmon needs ε₁ near −3.5 and a small ε₂.", "From 1.59 eV to 2.18 eV, ε₁ is negative for one polarisation and positive for another, and that is the widest of several such stretches. But to count as hyperbolic it has to be larger in size than ε₂ in both, and no such range is 0.05 eV wide. Within that stretch it comes nearest at 1.94 eV, where ε is −3.6 + 24i along a, −1.7 + 25i along b and 3.2 + 23i along c."]}, "run_times": {"this_property": ["r²SCAN single point with independent-particle optics (10 atoms, 256 k-points, 174 bands, k·p interpolation between the k-points): 2.0 min on 4 vCPUs (AMD EPYC)."]}}